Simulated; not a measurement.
{"step": "RuO(dmpd)* → RuO* + dmpd*", "abbreviations": {"dmpd": "2,4-dimethylpentadienyl, C7H11"}, "face": "Ru(10-15)", "about": "Part of a network of reactions for the thermal atomic layer deposition of Ru on itself. The slab was cut from the crystal at rev-vdW-DF2's lattice (a = 2.711, c = 4.276 Å), and is 7.2 Å thick, with its lowest 50% of atoms held. It has narrow (0001) terraces, between steps of both close-packed sorts. In rev-vdW-DF2's tests of this slab with Cl, CO and an adatom, a finer k-mesh than the energies' moved an energy of adsorption by up to 0.01 eV (0.6%), a wider cell (where the site was the same) by 0.01 eV (0.6%), and more held layers by 0.13 eV (7.0%), where the percentages are of those energies' mean size.", "method": "Plane-wave PAW DFT in our DFT code. rev-vdW-DF2 made the structures and vibrations, from starts that learned potentials proposed, and r²SCAN+rVV10, optB88-vdW and RPBE are single points on those structures. optB88-vdW is close kin to rev-vdW-DF2, so their agreement shows little, and RPBE has no dispersion, so it binds large fragments too weakly. A star marks what is adsorbed. Each fragment is alone in its cell on a clean face, where a film that grows is crowded and rough. Energies are electronic, with no zero-point energy unless they say so. The slab is Ru80, with its lowest 40 atoms held, in a cell of 1.35 nm² by 25 Å, with a dipole correction. Its k-mesh is 2×2 shifted for structures and 3×3 for energies, which are extrapolated from a Gaussian smearing of 0.2 eV. Each energy had a search for lower electronic states. rev-vdW-DF2's also tested for a magnet, and the other methods have spin only where it found one. Wavenumbers are with the slab held still, so by the reduced mass the stretch of a bond to one of its atoms is too low, by up to about half where that atom is much the lighter. Reactants and products are each at their lowest found, and apart, from runs that aren't among those timed here. Atoms count as bonded within 1.22 times the sum of their covalent radii plus 0.1 Å, and hollows of different stacking aren't told apart.", "search": "The learned potential PET-MAD began 32 scans, and refined the lowest, which it also tried at 24 other places. Another learned potential climbed from 32 copies of the lowest tops. DFT tried 2 of the lowest paths, and a lower one may exist. Moves between sites and conformers are taken to be faster than the step. One calculator jumped between all these structures, which is the likely cause of any warning on its trajectory's energy.", "known_errors": ["Against 15 barriers of small molecules on Ru, Rh, Ir and NiAl, derived from measurements (three are those of functionals that match molecular beams, one of them RPBE), the mean absolute error was 0.41 eV (46% of the mean size) in rev-vdW-DF2, 0.50 (55%) in r²SCAN+rVV10, 0.35 (39%) in optB88-vdW and 0.16 (18%) in RPBE. On average rev-vdW-DF2 put the 7 from the gas 0.56 eV (77%) too low, the 5 splittings on the surface 0.29 eV (31%) too low and the 3 recombinations 0.28 eV (22%) too high. In rev-vdW-DF2, 29 differences between them of over 0.2 eV (0.87 on average) were 58% off, and 86% had the right sign. So rev-vdW-DF2 missed our pass mark (0.2 eV and 25%, with differences under 50% off and 85% right in sign). RPBE met it. Trends between faces are barely tested. No measured case had a halogen, a precursor or a large ligand, or was on Mo or a silicide.", "In all 26 whole reactions that were checked against tabulated enthalpies (of metal halides, carbonyls and RuO₄), all four methods put the way from the gaseous precursor to the film too far uphill, by a mean 1.6 to 1.9 eV a molecule (47% to 57% of the mean size). Their spread doesn't show this error, and how it's shared among the steps is unknown.", "A random 162 steps were searched again on PET-MAD alone, about three times as hard and from another seed. In rev-vdW-DF2 its top was over 0.1 eV lower (about 14% of a typical barrier) in 24, and that much higher in 11. Only 10 of the lower ones were converged saddles that lead to the products, and those were at most 0.5 eV lower.", "As a test of the program alone, VASP made r²SCAN+rVV10 single points on the same structures for 1099 steps of smaller fragments without spin. Its barriers differed from our DFT code's by a mean 0.004 eV (0.6% of their mean size), and by at most 0.03."], "outcome": "The top is a saddle that was converged on DFT's forces, with a negative curvature along its mode. DFT relaxations from its two sides gave the structures before and after it. Those could stop at 0.05 eV/Å, so either may be a shelf and no true minimum.", "top_above_the_reactants_eV": {"rev-vdW-DF2": 0.24, "r²SCAN+rVV10": 0.24, "optB88-vdW": 0.31, "RPBE": 0.28, "range": "0.07 eV, 26% of their mean size (0.07 eV without RPBE)"}, "reaction_energy_eV": {"rev-vdW-DF2": -0.83, "r²SCAN+rVV10": -0.92, "optB88-vdW": -0.74, "RPBE": -0.85, "range": "0.18 eV, 22% of their mean size (0.18 eV without RPBE)", "signs": "agree"}, "rates": {"about": "By transition-state theory, at kT/h over the highest in free energy of the top and the two sides, with no tunnelling, diffusion or count of equivalent paths. Where two fragments meet, a constant is per site, and is to be multiplied by both coverages. The adsorbate's atoms vibrate harmonically on a rigid slab, with imaginary modes and those under 50 cm⁻¹ raised to that, which understates the entropy of what is loosely bound.", "°C": [200, 300, 400], "forward": {"rev-vdW-DF2_zero_point_change_to_the_top_eV": -0.03, "rev-vdW-DF2_prefactor_over_the_top_at_300_°C_per_s": "4.0e+12", "log10_rate_constant_per_s": {"rev-vdW-DF2": [10.3, 10.7, 11.0], "r²SCAN+rVV10": [10.3, 10.8, 11.1], "optB88-vdW": [9.6, 10.2, 10.6], "RPBE": [9.9, 10.4, 10.7], "range": [0.7, 0.6, 0.5], "range_without_RPBE": [0.7, 0.6, 0.5]}}, "backward": {"rev-vdW-DF2_zero_point_change_to_the_top_eV": -0.03, "rev-vdW-DF2_prefactor_over_the_top_at_300_°C_per_s": "6.4e+12", "log10_rate_constant_per_s": {"rev-vdW-DF2": [1.7, 3.7, 5.0], "r²SCAN+rVV10": [0.8, 2.9, 4.4], "optB88-vdW": [1.9, 3.9, 5.2], "RPBE": [1.0, 3.1, 4.6], "range": [1.1, 1.0, 0.8], "range_without_RPBE": [1.1, 1.0, 0.8]}}}, "in_rev-vdW-DF2": {"apart": {"RuO(dmpd)*": "Ru to 5 Ru; C to 2 Ru; C to 1 Ru (×2); O to 2 Ru", "RuO*": "Ru to 5 Ru; O to 2 Ru", "dmpd*": "C to 1 Ru (×3); C to 2 Ru (×2)"}, "along_the_path": {"before": {"eV_against_the_top_on_the_structures_mesh": -0.29, "parting_Ru1–C13_Å": 2.37, "bonded": "Ru to 5 Ru; C to 1 Ru (×5); O to 2 Ru"}, "top": {"eV_against_the_top_on_the_structures_mesh": 0.0, "parting_Ru1–C13_Å": 3.02, "bonded": "Ru to 5 Ru; C to 1 Ru (×4); C to 2 Ru; O to 2 Ru"}, "after": {"eV_against_the_top_on_the_structures_mesh": -0.16, "parting_Ru1–C13_Å": 3.99, "bonded": "Ru to 5 Ru; C to 1 Ru (×5); O to 2 Ru"}}, "at_the_top": {"bonds_to_the_slab_Å": {"Ru1–Ru(s)": [2.48, 2.5, 2.51, 2.54, 2.68], "C2–Ru(s)": [2.17], "C5–Ru(s)": [2.23], "C10–Ru(s)": [2.26], "C12–Ru(s)": [2.14], "C13–Ru(s)": [2.4, 2.46], "O20–Ru(s)": [2.07, 2.07]}, "own_bonds_Å": {"C2–C5": 1.43, "C5–C6": 1.51, "C5–C10": 1.46, "C10–C12": 1.43, "C12–C13": 1.47, "C12–C16": 1.51, "Ru1–O20": 2.0}, "bader_charge_e": -1.03, "bader_charges_e": {"Ru1": 0.27, "C2": -0.15, "C5": -0.07, "C6": 0.01, "C10": -0.1, "C12": -0.08, "C13": -0.23, "C16": 0.01, "O20": -0.87}, "work_function_eV": {"clean": 4.87, "with_it": 4.35}, "d_band_centre_of_the_bonded_atoms_when_clean_eV": -1.42, "largest_move_of_a_slab_atom_Å": 0.18, "wavenumbers_cm-1": "97i 58 72 134 152 157 164 197 211 220 226 244 271 276 320 322 354 357 410 437 495 549 567 581 699 790 821 843 858 872 938 974 990 995 1001 1051 1155 1223 1312 1333 1344 1346 1371 1409 1413 1426 1430 1444 1451 2838 2890 2892 2923 2942 2962 2995 2998 3011 3014 3088", "structure_Å": "Ru1 0.00 0.00 0.54; C2 -3.98 -2.20 2.19; H3 -4.16 -3.22 2.56; H4 -3.00 -1.82 2.46; C5 -5.13 -1.35 2.11; C6 -6.49 -1.97 2.36; H7 -6.50 -3.04 2.11; H8 -6.75 -1.86 3.43; H9 -7.28 -1.47 1.77; C10 -5.13 0.11 2.14; H11 -6.09 0.53 2.46; C12 -4.06 1.06 2.12; C13 -2.73 0.75 1.58; H14 -2.04 1.60 1.69; H15 -2.27 -0.19 1.91; C16 -4.25 2.39 2.80; H17 -3.73 3.21 2.25; H18 -3.82 2.38 3.82; H19 -5.32 2.65 2.90; O20 1.74 0.21 1.49; Ru(s) 0.01 -1.40 -1.50; Ru(s) -0.29 1.43 -1.50; Ru(s) -2.42 -0.23 -0.59; Ru(s) 2.18 -1.05 -0.10; Ru(s) 1.92 1.55 -0.08; Ru(s) -4.39 -1.89 0.08; Ru(s) -4.68 0.91 0.08"}}, "run_times": ["a search for a fragment's poses with the learned potential PET-MAD (100 atoms): 1,047 s on 16 vCPUs (Intel Xeon).", "a search for a step's saddles with the learned potential PET-MAD (100 atoms): 1,159 s on 16 vCPUs (AMD EPYC).", "rev-vdW-DF2 search for a saddle and its ends in our DFT code, with the learned potential PET-MAD choosing the steps (100 atoms): 2,570 s on 16 vCPUs (Intel Xeon).", "rev-vdW-DF2 relaxation of a slab in our DFT code (80 atoms): 45 s on 16 vCPUs (AMD EPYC).", "rev-vdW-DF2 single point on a slab in our DFT code, with a search for lower electronic states, 3 runs (80 to 100 atoms): 31 to 1,561 s each on 16 vCPUs (AMD EPYC, Intel Xeon).", "r²SCAN+rVV10 single point on a slab in our DFT code, with a search for lower electronic states, 2 runs (80 to 100 atoms): 170 to 613 s each on 16 vCPUs (AMD EPYC, Intel Xeon).", "optB88-vdW single point on a slab in our DFT code, with a search for lower electronic states, 2 runs (80 to 100 atoms): 45 to 95 s each on 16 vCPUs (AMD EPYC).", "RPBE single point on a slab in our DFT code, with a search for lower electronic states, 2 runs (80 to 100 atoms): 39 to 83 s each on 16 vCPUs (AMD EPYC).", "searches for saddles and their ends with a learned potential, and not DFT (100 atoms): 42 s on one shared H100.", "rev-vdW-DF2 force constants of an adsorbate by finite differences in our DFT code, 4 runs (100 atoms): 1,025 to 1,422 s each on 16 vCPUs (AMD EPYC, Intel Xeon)."]}